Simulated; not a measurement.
{"formula": "V5Cr4Pd", "space_group": "P4/mmm", "property": "plasma frequency and Fermi velocity", "method": {"name": "r²SCAN", "program": "The DFT code and BoltzTraP2 26.3.1", "known_error": "In our tests on 28 metals, its plasma frequencies missed the measured ones by 13% in the median and were mostly too high, most of all in the magnets Fe and FeSn, at 1.7 and 2.6 times the measured."}, "notes": ["BoltzTraP2 interpolated the bands from 952 irreducible k-points. The sums over the Fermi surface are at 300 K, without spin–orbit coupling. The plasma frequency is Drude's, unscreened. All electrons are taken to have one mean free path λ, which isn't calculated. Correlations that make electrons heavier are left out.", "These are the figures of the magnetic order that is given, and can change much with that order.", "The remaining notes are on the crystal's structure and ground state.", "r²SCAN puts the magnetic metals Cr, Fe and Co too low in energy beside many of their compounds, so one that has been made can seem unstable, most of all where that element is among its competing phases.", "r²SCAN can give a metal moments that are too large, or that the real one lacks, and can choose the wrong order."], "values": {"plasma_frequency_eV": 3.84, "rms_fermi_velocity_1e5_m_per_s": 2.94, "resistivity_times_mean_free_path_1e-16_ohm_m2": 11.2, "lowest_plasma_frequency_eV": 2.71, "highest_plasma_frequency_eV": 4.3, "resistivity_times_mean_free_path_along_best_axis_1e-16_ohm_m2": 9.0, "resistivity_times_mean_free_path_along_worst_axis_1e-16_ohm_m2": 22.0, "spin_polarisation_of_current_percent": -23}, "structure": {"cell": {"a": 2.961, "c": 14.951}, "sites": [["V", "1a", 0, 0, 0], ["V", "2g", 0, 0, 0.1963], ["V", "2g", 0, 0, 0.3873], ["Cr", "2h", 0.5, 0.5, 0.0981], ["Cr", "2h", 0.5, 0.5, 0.2952], ["Pd", "1d", 0.5, 0.5, 0.5]], "relaxed_in": "r²SCAN", "starting_structure": "a calculated one from the Alexandria database"}, "ground_state": {"method": "r²SCAN", "program": "dft", "energy_above_hull_meV_per_atom": 52, "magnetic_order": "ferrimagnetic"}, "notes_on_the_results": {"notes": ["The plasma frequency is 4.30 eV in the ab plane and 2.71 along c, with a root mean square of 3.84.", "The resistivity times λ is 9.00 × 10⁻¹⁶ Ω m² in the ab plane and 22.0 along c, with a harmonic mean of 11.2.", "The mean plasma frequency is 2.39 eV for the majority spin and 3.01 eV for the minority spin, which add in squares. In these sums the two spins have 0.12 and 0.74 states per eV and atom, with root-mean-square velocities of 4.80 and 2.49 × 10⁵ m/s. With one relaxation time, the current's spin polarisation is 23%, in favour of the minority spin."]}, "run_times": {"this_property": ["r²SCAN single point with band energies, 8 runs (10 atoms, 676 k-points, spin-polarised): from 12 s (bands at 77 k-points) to 37 s (bands at 320 k-points) on 16 vCPUs (AMD EPYC), summing to 3.5 min.", "BoltzTraP2, band interpolation and Boltzmann transport, 4 runs (10 atoms, 22 bands): from 4 s (77 irreducible k-points) to 10 s (952 irreducible k-points) on 4 vCPUs (AMD EPYC), summing to 25 s.", "Together these used 58 vCPU-minutes."]}}